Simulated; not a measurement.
{"formula": "Tl3Pb2NpSe6", "space_group": "C2/m", "property": "Bader charges", "method": {"name": "r²SCAN+rVV10, with Bader's analysis of the density", "program": "our DFT code", "known_error": "In our tests on over 100 crystals, our DFT code's and VASP's mean charges of an element differed by 0.01 e in the median, and by about 0.3 e at most, in perchlorates, where our DFT code's match a calculation with all the electrons."}, "notes": ["A Bader charge is not an oxidation state: in a salt it's usually smaller, and in an alloy it also counts how the atoms share the space.", "Our own script averages the atoms' charges, and gives any maximum of the density on a bond between two like atoms of a non-metal or metalloid to those atoms.", "The values leave out spin–orbit coupling.", "The remaining notes are on the crystal's structure and ground state.", "A partly filled 5f shell has several states in r²SCAN, and a calculation can end in one that is up to 0.1 eV per atom above the lowest, with another gap and another ranking of the magnetic orders.", "The ground state's moments on neptunium are the spins alone, without the orbital moments that spin–orbit coupling brings. The real moments on neptunium, and their order, may be quite different, or they may vanish.", "r²SCAN puts the filled 5f levels of neptunium too high and the empty ones too low, so the real gap may be much wider than r²SCAN's.", "r²SCAN+rVV10 can choose the wrong magnetic order, or give one to a crystal that really has none."], "caution": "The crystal's structure or ground state is in some doubt; see the notes after the results.", "values": {"mean_charges_e": {"Tl": 0.56, "Pb": 0.96, "Np": 1.84, "Se": -0.9}, "mean_basin_volumes_Å3": {"Tl": 30.7, "Pb": 25.7, "Np": 20.0, "Se": 32.3}}, "structure": {"cell": {"a": 7.51, "b": 12.854, "c": 7.798, "beta": 108.42}, "sites": [["Tl", "2a", 0, 0, 0], ["Tl", "4g", 0, 0.3269, 0], ["Pb", "4h", 0, 0.1638, 0.5], ["Np", "2d", 0, 0.5, 0.5], ["Se", "4i", 0.2714, 0, 0.7259], ["Se", "8j", 0.2221, 0.3472, 0.7118]], "relaxed_in": "r²SCAN+rVV10", "starting_structure": "a calculated one from the Alexandria database"}, "ground_state": {"method": "r²SCAN+rVV10", "program": "our DFT code", "energy_above_hull_meV_per_atom": 21, "magnetic_order": "antiferromagnetic"}, "notes_on_the_results": {"notes": ["The remaining notes are on the crystal's structure and ground state.", "In its magnetic order, a distortion shifts atoms by up to 0.02 Å, which is averaged out in the structure that is given.", "The ground state's band edges weren't searched for again with spin–orbit coupling, so its gap with that may be too wide."]}, "run_times": {"this_property": ["Our DFT code, r²SCAN+rVV10 single point with Bader charges (24 atoms, 75 k-points, spin-polarised): 8.8 min on 16 vCPUs (Intel Xeon)."]}}